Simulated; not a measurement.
{"material": "amorphous Si₉₅H₅ at 2.335 g/cm³", "family": "covalent amorphous films", "design": {"base": "Si", "second": "H", "second_percent": 5, "third": null, "third_percent": 0, "fourth": null, "fourth_percent": 0, "packing": 101}, "nominal_atomic_percent": {"H": 5.0, "Si": 95.0}, "method": "One cell of this glass, which learned potentials quenched from the melt and DFT then relaxed. One cell's values scatter about the glass's. Springs hindered gas molecules from forming while it was hot, and where there is Si they also hinder any O from bonding to C or H. The density is an input. So fast a quench leaves far more dangling bonds than a real film has, and the composition may really crystallise or unmix. VASP then calculated the cells in r²SCAN+rVV10 at one k-point, without spin. A cell counts as relaxed if no force is over 0.15 eV/Å. A learned potential proposes how the ions follow a strain or a field, and directions in which it slides are pinned. That can leave one cell's modulus a fifth too high. The moduli are Voigt's averages, an upper bound. Neighbours are counted within 0.4 Å of the sum of their covalent radii but not across four-membered rings, and their means are over the atoms other than hydrogen. The mean bond length averages each kind of bond's median, and leaves out bonds to hydrogen. The formation energy is from the elements' crystals and molecules, whose runs had their own cutoff and k-meshes, with no correction. The electrons' responses are plain r²SCAN's. The spectrum is of independent electrons on a finer mesh, with the empty bands raised by HSE06's shift. The index is at 633 nm, from ε∞ in a finite field, with that spectrum's dispersion. A defect's absorption can pull a cell's index below √ε∞.", "check_against_measurements": {"summary": "Against measurements on deposited films, at their measured densities, this method's mean error, and its root-mean-square error in a change, were: Young's modulus 15% high and 31% (9 cases, and 4 with no value); index 31% high and 76% (10 cases, and 7 with no value); dielectric constant κ 4% low and 23% (13 cases, and 1 with no value). Over amorphous materials of all sorts, they were 1% high and 2% for 50 bond lengths, and 1% high and 13% for 53 coordination numbers. The index did no better than predicting no change. No formation energy or thermal conductivity was compared.", "properties": {"Young's modulus": {"bar": "missed, with an error in a change of 31%, against a bar of 22% and 143% for predicting no change", "least_change_taken_as_resolved": "37%"}, "dielectric constant κ": {"bar": "missed, with an error in a change of 23%, against a bar of 15% and 40% for predicting no change", "least_change_taken_as_resolved": "27%"}, "mean bond length": {"bar": "missed, with an error in a change of 2.7% among films, against a bar of 2% and 22% for predicting no change", "least_change_taken_as_resolved": "4%"}, "mean coordination number": {"bar": "missed, with an error in a change of 13% (15% among films), against a bar of 10% and 69% for predicting no change", "least_change_taken_as_resolved": "17%"}}, "failed": {"refractive index": "an error in a change of 76%, against a bar of 3.5% and 18% for predicting no change"}}, "atoms_in_the_cell": {"H": 6, "Si": 99}, "density_g_per_cm3": 2.335, "youngs_modulus_gpa": 119.451, "mean_coordination": 4.0, "mean_bond_length_angstrom": 2.348, "formation_energy_ev_per_atom": 0.247, "pressure_gpa": 1.618, "bulk_modulus_gpa": 80.634, "shear_modulus_gpa": 47.662, "failures": [], "structure_from_the_learned_potential": {"cubic_cell_side_angstrom": 12.56, "positions_angstrom": {"H": [[9.241, 4.887, 7.112], [0.368, 12.078, 7.352], [3.28, 11.825, 5.174], [10.369, 2.549, 11.121], [1.432, 7.652, 7.773], [8.828, 3.69, 11.267]], "Si": [[2.835, 10.927, 11.342], [7.448, 7.907, 0.025], [8.741, 6.868, 10.912], [5.329, 12.266, 6.976], [10.035, 2.201, 4.114], [5.236, 8.092, 0.62], [0.149, 1.333, 1.187], [7.122, 0.846, 0.105], [0.352, 11.854, 2.293], [6.28, 4.657, 0.433], [2.591, 11.42, 2.325], [0.847, 3.977, 5.972], [3.29, 8.986, 5.018], [0.1, 7.667, 10.504], [6.428, 2.324, 3.21], [10.616, 1.253, 6.339], [9.48, 12.486, 9.776], [8.177, 3.746, 3.705], [7.022, 6.752, 7.142], [3.03, 2.04, 3.911], [3.023, 9.196, 2.735], [7.825, 5.69, 5.097], [8.307, 7.896, 8.888], [7.317, 0.647, 10.364], [4.604, 8.183, 9.755], [4.799, 3.561, 4.235], [8.252, 7.354, 2.136], [11.862, 7.412, 2.885], [8.858, 3.84, 8.201], [3.881, 11.624, 9.482], [8.325, 4.703, 10.292], [10.571, 2.05, 1.642], [0.406, 5.397, 10.01], [6.722, 7.487, 3.882], [0.045, 10.273, 0.667], [9.371, 12.486, 3.244], [2.502, 4.694, 10.711], [4.926, 5.86, 3.627], [12.391, 11.109, 4.474], [9.222, 0.283, 0.909], [10.023, 8.79, 2.574], [1.709, 7.601, 12.214], [3.572, 1.95, 0.395], [11.054, 1.643, 10.161], [3.83, 12.416, 3.919], [9.214, 12.129, 7.353], [2.453, 5.552, 0.357], [12.276, 9.638, 9.308], [12.277, 4.756, 7.879], [3.781, 1.639, 7.092], [7.283, 0.335, 4.086], [6.135, 11.583, 9.152], [0.151, 7.31, 5.038], [10.92, 2.807, 8.114], [11.408, 6.799, 6.946], [4.376, 5.804, 9.584], [0.119, 0.238, 6.064], [1.424, 4.813, 2.325], [3.671, 6.697, 5.41], [5.809, 11.374, 3.115], [1.807, 1.845, 5.856], [5.921, 11.551, 0.736], [11.461, 4.026, 4.601], [3.598, 8.805, 11.719], [3.618, 9.66, 8.213], [6.98, 8.792, 5.935], [10.319, 4.194, 0.83], [1.391, 9.154, 7.765], [11.7, 5.118, 2.495], [10.798, 7.366, 11.833], [11.897, 5.32, 12.16], [1.955, 2.58, 1.964], [5.076, 3.537, 6.508], [10.136, 10.483, 4.239], [4.96, 10.038, 6.296], [9.153, 9.966, 6.323], [0.431, 1.005, 11.35], [10.535, 9.409, 0.391], [1.766, 5.63, 4.635], [4.833, 5.737, 7.282], [10.024, 5.549, 5.645], [10.367, 8.709, 7.961], [1.067, 8.426, 1.68], [8.325, 5.042, 1.684], [5.967, 2.348, 9.567], [0.555, 11.164, 11.09], [5.795, 2.492, 0.972], [1.061, 9.395, 5.494], [6.68, 9.393, 9.73], [6.992, 2.682, 7.449], [6.058, 4.489, 10.612], [3.687, 12.176, 0.469], [5.357, 9.086, 2.694], [2.441, 2.333, 10.93], [3.793, 1.389, 9.349], [9.386, 11.12, 11.809], [7.35, 0.612, 6.413], [4.57, 5.98, 1.304], [7.271, 10.106, 11.93]]}}, "structure_relaxed_by_dft": {"cubic_cell_side_angstrom": 12.56, "positions_angstrom": {"H": [[9.222, 4.931, 7.232], [0.367, 12.122, 7.366], [3.309, 11.898, 5.213], [10.357, 2.532, 11.145], [1.393, 7.642, 7.756], [8.741, 3.615, 11.351]], "Si": [[2.825, 10.91, 11.342], [7.449, 7.894, 0.012], [8.757, 6.839, 10.923], [5.351, 12.271, 6.991], [10.044, 2.188, 4.062], [5.234, 8.089, 0.613], [0.136, 1.374, 1.179], [7.132, 0.846, 0.1], [0.32, 11.893, 2.29], [6.245, 4.671, 0.437], [2.559, 11.442, 2.341], [0.85, 3.965, 5.938], [3.287, 8.982, 5.014], [0.085, 7.659, 10.515], [6.432, 2.31, 3.199], [10.611, 1.268, 6.33], [9.504, 12.496, 9.768], [8.183, 3.735, 3.68], [7.031, 6.773, 7.096], [3.053, 2.054, 3.886], [2.986, 9.215, 2.738], [7.879, 5.722, 5.057], [8.323, 7.848, 8.878], [7.335, 0.634, 10.359], [4.618, 8.178, 9.742], [4.826, 3.572, 4.234], [8.23, 7.353, 2.143], [11.856, 7.406, 2.858], [8.884, 3.818, 8.253], [3.888, 11.594, 9.493], [8.325, 4.658, 10.351], [10.554, 2.098, 1.571], [0.397, 5.376, 10.021], [6.707, 7.554, 3.869], [0.018, 10.293, 0.686], [9.388, 12.464, 3.246], [2.505, 4.676, 10.714], [4.949, 5.866, 3.642], [12.395, 11.12, 4.466], [9.233, 0.286, 0.915], [10.001, 8.781, 2.583], [1.705, 7.607, 12.196], [3.559, 1.949, 0.397], [11.07, 1.659, 10.166], [3.83, 12.428, 3.918], [9.244, 12.123, 7.353], [2.424, 5.556, 0.349], [12.278, 9.628, 9.318], [12.304, 4.761, 7.865], [3.785, 1.635, 7.092], [7.286, 0.317, 4.076], [6.141, 11.56, 9.164], [0.157, 7.328, 5.022], [10.956, 2.803, 8.118], [11.429, 6.805, 6.941], [4.379, 5.8, 9.595], [0.119, 0.251, 6.052], [1.428, 4.849, 2.336], [3.68, 6.701, 5.433], [5.796, 11.362, 3.096], [1.824, 1.845, 5.834], [5.911, 11.556, 0.72], [11.47, 3.991, 4.578], [3.602, 8.795, 11.709], [3.613, 9.645, 8.202], [6.991, 8.84, 5.905], [10.252, 4.22, 0.766], [1.378, 9.158, 7.767], [11.682, 5.114, 2.462], [10.81, 7.358, 11.877], [11.926, 5.308, 12.225], [1.947, 2.61, 1.961], [5.093, 3.532, 6.509], [10.144, 10.456, 4.255], [4.961, 10.045, 6.295], [9.173, 9.96, 6.331], [0.445, 0.999, 11.354], [10.51, 9.415, 0.399], [1.782, 5.65, 4.635], [4.846, 5.736, 7.291], [10.047, 5.51, 5.688], [10.378, 8.7, 7.969], [1.06, 8.438, 1.659], [8.284, 5.05, 1.679], [5.974, 2.331, 9.562], [0.539, 11.15, 11.101], [5.784, 2.486, 0.96], [1.076, 9.413, 5.499], [6.702, 9.371, 9.712], [7.016, 2.682, 7.446], [6.047, 4.473, 10.621], [3.658, 12.17, 0.477], [5.308, 9.085, 2.68], [2.459, 2.314, 10.92], [3.802, 1.353, 9.343], [9.387, 11.141, 11.796], [7.375, 0.607, 6.407], [4.541, 5.99, 1.336], [7.278, 10.099, 11.925]]}}, "run_times": ["melt and quenches on learned NEPs in LAMMPS, and an anneal on PET-MAD-S 1.6, 6 runs (101 to 106 atoms): 2,542 to 4,258 s each on 4 vCPUs (AMD EPYC, Intel Xeon).", "r²SCAN+rVV10 relaxation in VASP, 6 runs (101 to 106 atoms): 169 to 463 s each on 16 vCPUs (AMD EPYC, Intel Xeon).", "r²SCAN response to a field in VASP, 3 runs (101 to 106 atoms): 1,038 to 1,830 s each on 16 vCPUs (AMD EPYC, Intel Xeon).", "r²SCAN+rVV10 force constants in VASP, 3 runs (101 to 106 atoms): 421 to 549 s each on 16 vCPUs (AMD EPYC, Intel Xeon).", "r²SCAN+rVV10 elastic constants in VASP, 6 runs (101 to 106 atoms): 527 to 889 s each on 16 vCPUs (AMD EPYC, Intel Xeon).", "HSE06 levels in VASP, 4 runs (101 to 106 atoms): 64 to 91 s each on 16 vCPUs (AMD EPYC).", "r²SCAN optical spectrum in VASP, 4 runs (101 to 106 atoms): 168 to 372 s each on 16 vCPUs (AMD EPYC, Intel Xeon).", "r²SCAN response to a field in VASP, with no result: 3,116 s on 16 vCPUs (AMD EPYC)."]}